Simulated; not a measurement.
{"formula": "Co2PdGe2", "space_group": "P4/mbm", "property": "altermagnetism and spin splitting", "method": {"name": "r²SCAN", "program": "The DFT code and BoltzTraP2 26.3.1", "known_error": "Its classing of a given order agreed with a second analysis for all 137 antiferromagnets in our tests, and r²SCAN overstated the largest splitting by 40% in the one metal that we set against photoemission (Yang et al., arXiv:2405.12575)."}, "notes": ["The remaining notes are on the crystal's structure and ground state.", "r²SCAN puts the magnetic metals Cr, Fe and Co too low in energy beside many of their compounds, so one that has been made can seem unstable, most of all where that element is among its competing phases.", "r²SCAN can give a metal moments that are too large, or that the real one lacks, and can choose the wrong order."], "values": {"is_altermagnet": true, "largest_spin_moment_within_a_sphere_μB": 0.63, "wave_type": "d", "mean_splitting_in_the_top_1_eV_of_filled_states_eV": 0.052, "mean_splitting_in_the_bottom_1_eV_of_empty_states_eV": 0.069, "largest_splitting_in_those_filled_states_eV": 0.447, "largest_spin_polarisation_of_a_current_percent": null, "is_clearly_below_other_sorts_of_order": false, "best_other_order_less_best_altermagnet_meV_per_magnetic_atom": 2.4}, "structure": {"cell": {"a": 6.799, "c": 2.756}, "sites": [["Co", "4g", 0.1401, 0.6401, 0], ["Pd", "2b", 0, 0, 0.5], ["Ge", "4h", 0.3458, 0.8458, 0.5]], "relaxed_in": "r²SCAN", "starting_structure": "a calculated one from the Alexandria database"}, "ground_state": {"method": "r²SCAN", "program": "dft", "energy_above_hull_meV_per_atom": 141, "magnetic_order": "antiferromagnetic"}, "notes_on_the_results": {"notes": ["In the calculated order, spins are parallel out to 2.76 Å, and opposed in all of the Co–Co pairs at 3.71 Å and in none at 3.85 Å. The real crystal's pattern can be another.", "It is an altermagnet, of d-wave type. No translation or inversion takes one spin's atoms to the other's, but a fourfold rotation does. So the two spins' bands are split, with a sign that changes across two surfaces through Γ. Of the orders that were searched, the best that isn't an altermagnet lies within 4 meV per Co of it, which is too close to rank. That compares the best order of each sort on the structure and k-points of the search's rougher runs, and so leaves out what each gains by relaxing. An order that alternates from cell to cell is no altermagnet. For each of the 5 distinct ways to double the cell, the one that is most like this order was also run, with no atom moved from this order's own relaxed structure. The lowest of those, which alternates across the (100) planes, lies 7.6 meV per Co higher. Of the others, 1 couldn't be compared, since it turned into an altermagnet as the electrons converged. One more start in a doubled cell had only some of the spins alternate. Its cell and atoms were relaxed, after which its last run ends ferrimagnetic, and lies 4.3 meV per Co higher. The energy that is given for the best other order counts the lowest of the doubled cells too.", "The splittings leave out spin–orbit coupling, and are between each band and the same band of the other spin at its k-point. A mean splitting is over a mesh of 1,009 k-points that is skewed to keep off the planes where symmetry allows no splitting. The largest splitting found in the top 1 eV of the filled states is 0.45 eV, between −0.13 and +0.32 eV from the Fermi level, at a point near k = (0.21, 0.21, 0.28). Bands are paired in order of energy, which understates a splitting where they cross. By BoltzTraP2, at 300 K and with one relaxation time for both spins, a current is polarised by 3% at most, which is less than the k-mesh resolves. Here k is in the reciprocal axes of the conventional cell."]}, "run_times": {"this_property": ["r²SCAN single point with band energies (10 atoms, 650 k-points, bands at 504 k-points, spin-polarised): 39 s on 16 vCPUs (Intel Xeon).", "BoltzTraP2, band interpolation and Boltzmann transport for one spin (10 atoms, 8 bands, 272 irreducible k-points): 3 s on 16 vCPUs (Intel Xeon).", "r²SCAN single point (10 atoms, 320 k-points, spin-polarised): 24 s on 4 vCPUs (Intel Xeon).", "r²SCAN single point, 6 runs (20 atoms, 160 k-points, spin-polarised): 34 s to 2.8 min each on 16 vCPUs, summing to 6.7 min.", "r²SCAN relaxation (20 atoms, 144 k-points, spin-polarised, 4 steps): 4.6 min on 4 vCPUs (Intel Xeon).", "r²SCAN single point (20 atoms, 160 k-points, spin-polarised): 3.4 min on 4 vCPUs (Intel Xeon).", "Together these used 2.5 vCPU-hours."]}}